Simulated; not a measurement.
{"property": "formation energy and charge levels of a defect in a 2D semiconductor or insulator", "host": "monolayer WS₂ (2H)", "formula": "WS2", "defect": "Al on a site of W beside an adatom of H", "symbol": "Al_W–H_ad", "series": ["Atoms on a site of W, beside an adatom of H, in monolayer WS₂, with what is put in changing", "Monolayers with Al on the site of a cation beside H as an adatom, with the host changing"], "method": "Plane-wave PAW DFT in our DFT code, on a free-standing monolayer that repeats only in its plane, with no symmetry and no vibrations. r²SCAN+rVV10 made 110 rough relaxations in a cell of 48 sites at one k-point, from different sites, remade bonds, random moves and net spins, and from the lowest neutral shapes among 120 relaxations in a learned potential. The search had no starts from the learned potential PET-MAD. In 3,051 other cases its starts gave a neutral form over 0.1 eV (4% of a typical gap) below the other first starts' in 1.0%, and such a form of another defect in 2.4%. That test covered only neutral states. r²SCAN+rVV10 relaxed the lowest few at each charge in the main cell of 108 sites at Γ, and HSE06, which has no dispersion here, relaxed the lowest few of those, and each charge's shape at the next. r²SCAN+rVV10 also tried HSE06's lowest. rev-vdW-DF2 relaxed only r²SCAN+rVV10's lowest, or failing that HSE06's. Each of these three functionals has its own lattice, which is held. Forces were brought under 0.025 eV/Å. The charges from −2 to +2 were tried. The screened hybrid is a single point on HSE06's structure. It is r²SCAN with a share of exact exchange that follows the sheet's calculated screening, from 7% at short range to 100% at long range. Spin–orbit coupling is only in the values that name it, which are single points with any moment along the normal. Each listed charge's lowest state in the main cell was tested by our DFT code's search for lower electronic states. A charged cell is corrected to a lone defect by our own form of the dielectric-slab correction (after Komsa and others, Phys. Rev. X 4, 031044), with r²SCAN+rVV10's static polarisabilities and the far atoms' potentials.", "lab_check_and_known_error": "This kind missed its lab check for levels, sites and ionisation energies, and passed it for the type of doping. The levels were measured by tunnelling in Mo and W dichalcogenides on substrates, while these sheets are free, and are themselves uncertain by 0.1 to 0.35 eV. With spin–orbit shifts added, HSE06's one-electron levels missed 21 measured depths by 0.30 eV on average (14% of the gap, against a mark of 10%), mostly by being shallower, and ordered 87% of clearly different pairs rightly. Its charge transition levels missed 12 by 0.29 eV (15%), the screened hybrid's by 0.27 (14%), and both ordered only 55% rightly. HSE06 had the measured type of doping in 24 of 26 cases, and the site, shape or spin in 10 of 14, some of them measured on thicker crystals, and two hosts' ionisation energies missed by 3% on average. Before doubtful measurements were set aside those were 25 of 29, 10 of 15 and, for three hosts, 6%. No formation energy was checked against a measurement. In r²SCAN+rVV10, and mostly in Mo and W dichalcogenides, a cell about twice as large moved formation energies and levels by 0.02 eV on average (under 1% of the mean energy or gap), though a shallow carrier's can move by 0.2. In that functional VASP repeated 49 formation energies to 0.02 eV on average (0.7% of their mean size), and 99 levels to under 0.01 eV (0.3% of the gap). In 59 cases from across this kind, a search with three times the starts found an HSE06 state that was over 0.1 eV lower (4% of a typical gap) at 10 of 195 charges, by up to 0.85 eV, though at none in a Mo or W dichalcogenide.", "definitions": "A defect counts as named while its guests stay near their sites and no other atom leaves its own by most of a bond. Other defects of the same atoms, such as swaps, weren't searched in full. Charge transition levels are thermodynamic, between the lowest shapes and spins found at each charge, and include the weakly screened energy of charging a sheet in vacuum. Of the band gaps, only the screened hybrid's and G₀W₀'s have that energy too, so a level just beyond another method's edge (a negative depth) can be inside a free sheet's gap. The screened hybrid's depths can be a few tenths of an eV too large, as its gap is mostly wider than G₀W₀'s and lacks spin–orbit coupling. A substrate or a dielectric would narrow the gap, and make donors and acceptors shallower. A carrier spreads over the cell if its mean weight on the outer half of the atoms is over 60% of that on all. A charge that is only such a carrier isn't counted, and a method that doesn't hold a charge has no value for its levels. A defect that is positive at mid-gap acts as a donor, and one that is negative as an acceptor, while a neutral one may still be a deep trap. There two charges are given where a level lies within 0.1 eV, and a neutral defect's spread carrier counts as given up. The screening length is 2π times the in-plane polarisability. One-electron levels are Kohn–Sham eigenvalues above that method's valence band, aligned by the far atoms with no charge correction. They're among the ten bands on either side of the last filled one, less those that spread over the cell. Without spin or spin–orbit coupling each holds two electrons. HSE06's solid reservoirs have r²SCAN+rVV10's cells, which are scaled to its own minimum unless they hold layers, chains or molecules. In a limit that is rich in one of the host's elements, the monolayer sets the other's, and no further compound is considered. A method in which the monolayer is unstable against its elements has no such limits. Heights count from the bent sheet, and nearest atoms are in Å from the defect's middle, with z along the normal. Moments are Hirshfeld's. A small v is a vacancy.", "notes": ["Al_W–H_ad(+1) has another spin within 0.05 eV in HSE06, so its spin is undecided.", "Al_W–H_ad(0) has another spin within 0.05 eV in HSE06, so its spin is undecided.", "In HSE06 the level to the charge +2 lies well inside the valence band, and isn't listed."], "host_values": {"lattice_constants_Å": {"HSE06": [3.159], "r²SCAN+rVV10": [3.17], "rev-vdW-DF2": [3.173]}, "bonds_in_HSE06_Å": {"W–S": [2.4]}, "band_gap_eV": {"HSE06": 2.36, "screened hybrid": 2.93, "r²SCAN+rVV10": 1.97, "rev-vdW-DF2": 1.86, "r²SCAN+rVV10 with spin–orbit coupling": 1.71, "G₀W₀ from r²SCAN, on HSE06's structure": 2.7}, "valence_band_from_the_vacuum_eV": {"HSE06": -6.11, "screened hybrid": -6.43, "r²SCAN+rVV10": -5.95, "rev-vdW-DF2": -5.93, "r²SCAN+rVV10 with spin–orbit coupling": -5.72}, "static_screening_length_in_r²SCAN+rVV10_Å": 37.7, "formation_energy_eV_per_formula_unit": {"HSE06": -2.74, "r²SCAN+rVV10": -2.55, "rev-vdW-DF2": -2.49}}, "formation_energy_when_neutral_eV": {"from fcc Al, H₂ gas and bcc W": {"HSE06": 3.13, "r²SCAN+rVV10": 2.88, "rev-vdW-DF2": 3.03}, "on the two limits": "They are lower bounds, since a guest's own compounds with the host's elements may form first, which can raise them by several eV.", "W-rich, with Al from fcc Al and H from H₂ gas": {"HSE06": 3.13, "r²SCAN+rVV10": 2.88, "rev-vdW-DF2": 3.03}, "S-rich, with Al from fcc Al and H from H₂ gas": {"HSE06": 0.39, "r²SCAN+rVV10": 0.33, "rev-vdW-DF2": 0.54}}, "energy_to_part_it_into_its_two_neutral_defects_eV": {"HSE06": 2.07, "r²SCAN+rVV10": 1.99, "rev-vdW-DF2": 1.95}, "charge_with_the_Fermi_level_at_mid_gap": {"HSE06": "0", "screened hybrid": "0", "r²SCAN+rVV10": "0", "rev-vdW-DF2": "0 or -1"}, "charges_stable_within_the_gap": {"HSE06": [1, 0, -1, -2], "screened hybrid": [1, 0, -1, -2]}, "charge_transition_levels": [{"transition": "(+1/0)", "from_the_vacuum_eV": {"HSE06": -5.96, "screened hybrid": -5.98, "r²SCAN+rVV10": -5.96, "rev-vdW-DF2": -5.98, "r²SCAN+rVV10 with spin–orbit coupling": -5.91}, "above_the_valence_band_eV": {"HSE06": 0.15, "screened hybrid": 0.45, "r²SCAN+rVV10": -0.01, "rev-vdW-DF2": -0.05, "r²SCAN+rVV10 with spin–orbit coupling": -0.19}, "below_the_conduction_band_eV": {"HSE06": 2.21, "screened hybrid": 2.47, "r²SCAN+rVV10": 1.98, "rev-vdW-DF2": 1.91, "r²SCAN+rVV10 with spin–orbit coupling": 1.9}}, {"transition": "(0/-1)", "from_the_vacuum_eV": {"HSE06": -4.79, "screened hybrid": -4.8, "r²SCAN+rVV10": -4.79, "rev-vdW-DF2": -4.9, "r²SCAN+rVV10 with spin–orbit coupling": -4.78}, "above_the_valence_band_eV": {"HSE06": 1.32, "screened hybrid": 1.64, "r²SCAN+rVV10": 1.16, "rev-vdW-DF2": 1.03, "r²SCAN+rVV10 with spin–orbit coupling": 0.94}, "below_the_conduction_band_eV": {"HSE06": 1.04, "screened hybrid": 1.29, "r²SCAN+rVV10": 0.81, "rev-vdW-DF2": 0.83, "r²SCAN+rVV10 with spin–orbit coupling": 0.77}}, {"transition": "(-1/-2)", "from_the_vacuum_eV": {"HSE06": -3.91, "screened hybrid": -3.92, "r²SCAN+rVV10": -3.93, "rev-vdW-DF2": -4.02, "r²SCAN+rVV10 with spin–orbit coupling": -3.91}, "above_the_valence_band_eV": {"HSE06": 2.2, "screened hybrid": 2.51, "r²SCAN+rVV10": 2.03, "rev-vdW-DF2": 1.91, "r²SCAN+rVV10 with spin–orbit coupling": 1.81}, "below_the_conduction_band_eV": {"HSE06": 0.16, "screened hybrid": 0.42, "r²SCAN+rVV10": -0.05, "rev-vdW-DF2": -0.05, "r²SCAN+rVV10 with spin–orbit coupling": -0.1}}], "agreement_of_the_methods": "HSE06, r²SCAN+rVV10 and rev-vdW-DF2 agree on the sign of the formation energy from the elements, and span 0.25 eV, or 8% of the largest. HSE06, screened hybrid, r²SCAN+rVV10 and rev-vdW-DF2 agree on its charge at mid-gap, though a level lies close to there. From the vacuum, the 4 functionals' (+1/0) levels span 0.02 eV, or 1% of HSE06's gap. From the vacuum, the 4 functionals' (0/-1) levels span 0.11 eV, or 5% of HSE06's gap. From the vacuum, the 4 functionals' (-1/-2) levels span 0.11 eV, or 5% of HSE06's gap.", "states": [{"charge": 1, "method": "HSE06", "net_spin_μB": 1, "structure": "One Al lies 0.30 Å along the normal and 0.32 Å sideways from a site of W, with 5 S at 2.30 (×3) and 2.38 (×2) Å and 4 W at 2.98 (×2) and 3.27 (×2) Å. From it, that site's other neighbours are 1 S at 3.05 Å. One H lies 1.16 Å beyond the sheet's outer plane of atoms, leaning from its nearest atom, with 1 S at 1.35 Å. The Al and the H are 4.39 Å apart.", "largest_moments_μB": ["W 0.36", "W 0.36", "W 0.29", "W 0.29", "W -0.28", "W -0.28", "S 0.06"], "Bader_charges_e": ["Al +2.34", "H +0.04"], "one_electron_levels_in_the_gap_eV": {"HSE06": ["0.02: up, filled, 64% on W, 34% on S", "0.13: up, filled, 65% on W, 34% on S", "0.83: up, empty, 58% on W, 36% on S, 6% on Al", "1.00: down, empty, 63% on W, 35% on S", "1.06: down, empty, 62% on W, 34% on S"], "r²SCAN+rVV10 with spin–orbit coupling": ["0.04: filled", "0.25: empty", "0.41: empty", "0.52: empty"]}, "charge_correction_eV": 0.79, "nearest_atoms": ["Al 1.35 0.78 -0.31", "H -1.35 -0.78 2.78", "S -0.62 -0.36 1.73", "S -0.46 -0.27 -1.27", "S 1.07 2.42 1.39", "S 2.63 -0.29 1.39", "S 1.06 2.60 -1.68", "S 2.78 -0.38 -1.68", "S -2.14 -3.10 1.65", "S -3.76 -0.31 1.65", "W 4.32 0.60 -0.08", "W 2.68 3.44 -0.08", "W -2.20 0.62 0.12", "W -0.56 -2.21 0.12", "W -0.53 3.44 -0.04", "W 2.71 -2.18 -0.04", "S -2.08 2.50 1.58", "S 1.12 -3.05 1.58", "S 4.25 2.46 -1.62"], "next_states_found": [{"higher_by_eV": {"HSE06": 0.01}, "net_spin_μB": 3, "structure": "One Al lies 0.27 Å along the normal and 0.33 Å sideways from a site of W, with 5 S at 2.30 (×3) and 2.37 (×2) Å and 4 W at 2.98 (×2) and 3.27 (×2) Å. From it, that site's other neighbours are 1 S at 3.03 Å. One H lies 1.17 Å beyond the sheet's outer plane of atoms, leaning from its nearest atom, with 1 S at 1.35 Å. The Al and the H are 4.36 Å apart."}, {"higher_by_eV": {"HSE06": 0.1}, "net_spin_μB": 1, "structure": "One Al lies 0.33 Å along the normal and 0.42 Å sideways from a site of W, with 5 S at 2.27, 2.29, 2.35 (×2) and 2.39 Å and 4 W at 2.87 (×2) and 3.27 (×2) Å. From it, that site's other neighbours are 1 S at 3.20 Å. One H lies 1.17 Å beyond the sheet's outer plane of atoms, leaning from its nearest atom, with 1 S at 1.35 Å. The Al and the H are 4.53 Å apart."}]}, {"charge": 0, "method": "HSE06", "net_spin_μB": 2, "structure": "One Al lies 0.29 Å along the normal and 0.42 Å sideways from a site of W, with 5 S at 2.28 (×2) and 2.36 (×3) Å and 4 W at 2.87 (×2) and 3.27 (×2) Å. From it, that site's other neighbours are 1 S at 3.14 Å. One H lies 1.14 Å beyond the sheet's outer plane of atoms, leaning from its nearest atom, with 1 S at 1.35 Å. The Al and the H are 4.48 Å apart.", "largest_moments_μB": ["W 0.42", "W 0.42", "W 0.25", "W 0.25", "S 0.07", "S 0.06", "S 0.06"], "Bader_charges_e": ["Al +2.34", "H +0.02"], "one_electron_levels_in_the_gap_eV": {"HSE06": ["0.11: up, filled, 62% on W, 35% on S", "0.25 (×2): up, filled, 62% on W, 35% on S", "0.25: down, filled, 59% on W, 36% on S, 5% on Al", "1.22 (×2): down, empty, 62% on W, 36% on S"], "r²SCAN+rVV10 with spin–orbit coupling": ["0.06: filled", "0.09: filled", "0.18: filled", "0.59: empty", "0.64: empty"]}, "nearest_atoms": ["Al 1.41 0.81 -0.31", "H -1.41 -0.81 2.77", "S -0.65 -0.37 1.74", "S -0.46 -0.27 -1.23", "S 1.03 2.39 1.40", "S 2.59 -0.30 1.40", "S 2.75 -0.41 -1.70", "S 1.02 2.58 -1.70", "S -2.18 -3.12 1.66", "S -3.79 -0.32 1.66", "W 4.27 0.64 -0.09", "W 2.68 3.38 -0.09", "W -2.23 0.59 0.13", "W -0.60 -2.22 0.13", "W 2.69 -2.18 -0.04", "W -0.54 3.42 -0.04", "S 4.26 2.46 -1.64", "S 1.10 -3.05 1.58", "S -2.09 2.48 1.58", "S 4.22 2.44 1.49"], "next_states_found": [{"higher_by_eV": {"HSE06": 0.01}, "net_spin_μB": 0, "structure": "One Al lies 0.29 Å along the normal and 0.41 Å sideways from a site of W, with 5 S at 2.28 (×2) and 2.36 (×3) Å and 4 W at 2.87 (×2) and 3.27 (×2) Å. From it, that site's other neighbours are 1 S at 3.13 Å. One H lies 1.14 Å beyond the sheet's outer plane of atoms, leaning from its nearest atom, with 1 S at 1.35 Å. The Al and the H are 4.46 Å apart. Its moments are opposed (a broken-symmetry state), so this isn't a true gap between multiplets."}, {"higher_by_eV": {"HSE06": 0.11}, "net_spin_μB": 2, "structure": "One Al lies 0.33 Å along the normal and 0.42 Å sideways from a site of W, with 5 S at 2.27 (×2), 2.34 and 2.38 (×2) Å and 4 W at 2.87 (×2) and 3.27 (×2) Å. From it, that site's other neighbours are 1 S at 3.43 Å. One H lies 1.76 Å along the normal and 0.83 Å sideways from a site of W, with 1 S at 1.36 Å. The Al and the H are 2.47 Å apart."}]}, {"charge": -1, "method": "HSE06", "net_spin_μB": 1, "structure": "One Al lies 0.27 Å along the normal and 0.39 Å sideways from a site of W, with 5 S at 2.27, 2.30, 2.32, 2.34 and 2.37 Å and 4 W at 2.88, 2.90 and 3.26 (×2) Å. From it, that site's other neighbours are 1 S at 3.07 Å. One H lies 1.11 Å beyond the sheet's outer plane of atoms, leaning from its nearest atom, with 1 S at 1.35 Å. The Al and the H are 4.41 Å apart.", "largest_moments_μB": ["W 0.42", "W 0.26", "S 0.05"], "Bader_charges_e": ["Al +2.35", "H +0.00"], "one_electron_levels_in_the_gap_eV": {"HSE06": ["0.29: up, filled, 60% on W, 37% on S", "0.38: up, filled, 60% on W, 36% on S", "0.68: up, filled, 62% on W, 35% on S", "0.39: down, filled, 57% on W, 38% on S, 5% on Al", "0.69: down, filled, 62% on W, 35% on S", "1.32: down, empty, 61% on W, 35% on S"], "r²SCAN+rVV10 with spin–orbit coupling": ["0.07: filled", "0.18: filled", "0.26: filled", "0.52 (×2): filled", "0.71: empty"]}, "charge_correction_eV": 0.76, "nearest_atoms": ["Al 1.39 0.81 -0.28", "H -1.39 -0.81 2.73", "S -0.61 -0.38 1.72", "S -0.45 -0.26 -1.25", "S 2.56 -0.27 1.41", "S 2.71 -0.38 -1.69", "S 1.02 2.60 -1.68", "S 1.04 2.43 1.41", "S -2.16 -3.10 1.64", "S -3.78 -0.32 1.65", "W 4.26 0.63 -0.08", "W 2.67 3.40 -0.08", "W -2.21 0.59 0.11", "W -0.56 -2.23 0.11", "W 2.63 -2.19 -0.03", "W -0.54 3.44 -0.04", "S -2.09 2.48 1.57", "S 1.10 -3.08 1.59", "S 4.24 2.46 -1.63", "S 4.21 2.44 1.49"], "next_states_found": [{"higher_by_eV": {"HSE06": 0.11}, "net_spin_μB": 1, "structure": "One Al lies 0.30 Å along the normal and 0.39 Å sideways from a site of W, with 5 S at 2.26, 2.29, 2.32, 2.35 and 2.40 Å and 4 W at 2.88, 2.91, 3.26 and 3.28 Å. From it, that site's other neighbours are 1 S at 3.34 Å. One H lies 1.74 Å along the normal and 0.79 Å sideways from a site of W, with 1 S at 1.36 Å. The Al and the H are 2.39 Å apart."}]}, {"charge": -2, "method": "HSE06", "net_spin_μB": 0, "structure": "One Al lies 0.25 Å along the normal and 0.37 Å sideways from a site of W, with 5 S at 2.29 (×2), 2.32 and 2.34 (×2) Å and 4 W at 2.92 (×2) and 3.26 (×2) Å. From it, that site's other neighbours are 1 S at 3.00 Å. One H lies 1.09 Å beyond the sheet's outer plane of atoms, leaning from its nearest atom, with 1 S at 1.35 Å. The Al and the H are 4.34 Å apart.", "Bader_charges_e": ["Al +2.36", "H -0.01"], "one_electron_levels_in_the_gap_eV": {"HSE06": ["0.55: filled, 55% on W, 40% on S", "0.78: filled, 61% on W, 37% on S", "0.82: filled, 61% on W, 34% on S"], "r²SCAN+rVV10 with spin–orbit coupling": ["0.32 (×2): filled", "0.63 (×4): filled"]}, "charge_correction_eV": 3.1, "nearest_atoms": ["Al 1.38 0.79 -0.26", "H -1.38 -0.79 2.70", "S -0.60 -0.34 1.69", "S -0.43 -0.25 -1.27", "S 1.05 2.39 1.41", "S 2.60 -0.29 1.42", "S 1.03 2.56 -1.67", "S 2.73 -0.39 -1.67", "S -2.15 -3.09 1.63", "S -3.75 -0.31 1.63", "W 4.28 0.61 -0.08", "W 2.67 3.40 -0.08", "W -0.55 -2.22 0.10", "W -2.20 0.63 0.10", "W 2.65 -2.20 -0.03", "W -0.58 3.40 -0.03", "S 1.10 -3.07 1.58", "S -2.11 2.49 1.58", "S 4.24 2.45 -1.62", "S 4.21 2.43 1.49"], "next_states_found": [{"higher_by_eV": {"HSE06": 0.11}, "net_spin_μB": 0, "structure": "One Al lies 0.28 Å along the normal and 0.36 Å sideways from a site of W, with 5 S at 2.28 (×2), 2.30 and 2.37 (×2) Å and 4 W at 2.92 (×2) and 3.27 (×2) Å. From it, that site's other neighbours are 1 S at 3.26 Å. One H lies 1.74 Å along the normal and 0.74 Å sideways from a site of W, with 1 S at 1.36 Å. The Al and the H are 2.34 Å apart."}]}], "lowest_neutral_shapes_of_the_search": [{"method": "r²SCAN+rVV10, roughly, in the small cell", "above_the_lowest_eV": 0.0, "net_spin_μB": 2, "structure": "One Al lies 0.30 Å along the normal and 0.41 Å sideways from a site of W, with 5 S at 2.28 (×2) and 2.36 (×3) Å and 4 W at 2.88 (×2) and 3.27 (×2) Å. From it, that site's other neighbours are 1 S at 3.15 Å. One H lies 1.16 Å beyond the sheet's outer plane of atoms, leaning from its nearest atom, with 1 S at 1.35 Å. The Al and the H are 4.49 Å apart."}, {"method": "r²SCAN+rVV10, roughly, in the small cell", "above_the_lowest_eV": 0.1, "net_spin_μB": 2, "structure": "One Al lies 0.33 Å along the normal and 0.41 Å sideways from a site of W, with 5 S at 2.28 (×2), 2.32 and 2.38 (×2) Å and 4 W at 2.88 (×2) and 3.27 (×2) Å. From it, that site's other neighbours are 1 S at 3.45 Å. One H lies 1.78 Å along the normal and 0.85 Å sideways from a site of W, with 1 S at 1.36 Å. The Al and the H are 2.50 Å apart."}, {"method": "r²SCAN+rVV10, roughly, in the small cell", "above_the_lowest_eV": 1.38, "net_spin_μB": 0, "structure": "One Al lies on a site of W, with 6 S at 2.36 (×2), 2.43 (×3) and 2.47 Å and 6 W at 3.19 (×2), 3.22 and 3.24 (×3) Å. One H lies 0.25 Å beyond the sheet's outer plane of atoms, with 1 S at 1.52 Å and 1 W at 1.85 Å. The Al and the H are 3.68 Å apart."}], "run_times": ["r²SCAN+rVV10 single point in our DFT code (48 atoms): 13 s on 4 vCPUs (AMD EPYC).", "r²SCAN+rVV10 rough relaxations of the search, up to eight in turn, in our DFT code, 17 runs (49 atoms): 97 to 1,145 s each on 4 vCPUs (AMD EPYC, AMD EPYC 9755, Intel Xeon).", "relaxations with a learned potential, and not DFT (49 atoms): 8 s on one shared H100.", "r²SCAN+rVV10 single point in our DFT code, 7 runs (108 to 109 atoms): 25 to 188 s each on 16 vCPUs (AMD EPYC, AMD EPYC 9755, Intel Xeon 6975P-C).", "r²SCAN+rVV10 relaxation in our DFT code, 14 runs (109 atoms): 84 to 330 s each on 16 vCPUs (AMD EPYC 9755, Intel Xeon 6975P-C).", "HSE06 single point in our DFT code (108 atoms): 15 s on one H200.", "HSE06 relaxation in our DFT code, 14 runs (109 atoms): 13 to 27 s each on one H100.", "HSE06 search for a lower electronic state in our DFT code, 5 runs (109 atoms): 37 to 86 s each on one H100.", "r²SCAN+rVV10 search for a lower electronic state in our DFT code, 6 runs (109 atoms): 331 to 1,094 s each on 16 vCPUs (AMD EPYC 9755, Intel Xeon 6975P-C, Intel Xeon Platinum 8488C).", "screened hybrid single point in our DFT code (108 atoms): 26 s on one H100.", "screened hybrid single point with a search for a lower electronic state in our DFT code, 5 runs (109 atoms): 41 to 104 s each on one H100.", "rev-vdW-DF2 single point in our DFT code (108 atoms): 22 s on 16 vCPUs (AMD EPYC).", "rev-vdW-DF2 relaxation with a search for a lower electronic state in our DFT code, 5 runs (109 atoms): 92 to 509 s each on 16 vCPUs (AMD EPYC 9755, Intel Xeon 6975P-C).", "r²SCAN+rVV10 spin–orbit single point in our DFT code (108 atoms): 12 s on one H200.", "r²SCAN+rVV10 spin–orbit single point with a search for a lower electronic state in our DFT code, 5 runs (109 atoms): 18 to 45 s each on one H100."]}